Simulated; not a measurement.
{"formula": "W5RuIr6", "space_group": "Immm", "property": "plasma frequency and Fermi velocity", "method": {"name": "r²SCAN", "program": "The DFT code and BoltzTraP2 26.3.1", "known_error": "In our tests on 28 metals, its plasma frequencies missed the measured ones by 13% in the median and were mostly too high, most of all in the magnets Fe and FeSn, at 1.7 and 2.6 times the measured."}, "notes": ["BoltzTraP2 interpolated the bands from 3789 irreducible k-points. The sums over the Fermi surface are at 300 K, without spin–orbit coupling. The plasma frequency is Drude's, unscreened. All electrons are taken to have one mean free path λ, which isn't calculated. Correlations that make electrons heavier are left out."], "structure": {"cell": {"a": 3.885, "b": 7.796, "c": 11.66}, "sites": [["W", "2a", 0, 0, 0], ["W", "4i", 0, 0, 0.3354], ["W", "4j", 0.5, 0, 0.1663], ["Ru", "2d", 0.5, 0, 0.5], ["Ir", "4h", 0, 0.2504, 0.5], ["Ir", "8l", 0, 0.251, 0.1663]], "relaxed_in": "r²SCAN", "starting_structure": "a calculated one from the Alexandria database"}, "values": {"plasma_frequency_eV": 4.9, "rms_fermi_velocity_1e5_m_per_s": 5.07, "resistivity_times_mean_free_path_1e-16_ohm_m2": 11.7, "lowest_plasma_frequency_eV": 4.24, "highest_plasma_frequency_eV": 5.49, "resistivity_times_mean_free_path_along_best_axis_1e-16_ohm_m2": 9.3, "resistivity_times_mean_free_path_along_worst_axis_1e-16_ohm_m2": 14.3}, "ground_state": {"method": "r²SCAN", "program": "dft", "energy_above_hull_meV_per_atom": 53, "magnetic_order": "none"}, "notes_on_the_results": {"notes": ["The plasma frequency is 5.49 eV along a, 4.88 along b and 4.24 along c, with a root mean square of 4.90. On their own k-mesh, these sums have 0.52 states per eV and atom at the Fermi level.", "The resistivity times λ is 9.30 × 10⁻¹⁶ Ω m² along a, 12.7 along b and 14.3 along c, with a harmonic mean of 11.7."]}, "run_times": {"this_property": ["r²SCAN single point with band energies, 13 runs (12 atoms, 288 k-points): from 9 s (bands at 76 k-points) to 59 s (bands at 320 k-points) on 16 vCPUs, summing to 6.6 min.", "BoltzTraP2, band interpolation and Boltzmann transport, 4 runs (12 atoms, 12 bands): from 6 s (76 irreducible k-points) to 14 s (1,319 irreducible k-points) on 4 vCPUs (Intel Xeon), summing to 34 s.", "BoltzTraP2, band interpolation and Boltzmann transport (12 atoms, 12 bands, 3,789 irreducible k-points): 76 s on 32 vCPUs (AMD EPYC).", "Together these used 2.5 vCPU-hours."]}}